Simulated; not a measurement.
{"formula": "CsErZnSe3", "space_group": "Cmcm", "property": "the gap and the moments in a hybrid functional", "method": {"name": "a hybrid functional, starting from the crystal as relaxed in r²SCAN+rVV10", "program": "dft", "settings": {"hybrid": "r2SCANh"}, "run_in": "r²SCANh", "as_run": ["The DFT code calculated the crystal as relaxed in r²SCAN+rVV10, with no atom moved, in r²SCANh, which has 10% exact exchange at every range, with the rest of exchange and correlation from r²SCAN."], "in_general": "Bands and any moments are made self-consistent in the hybrid from the ground state's magnetic order, with atoms held and without spin–orbit coupling. The less a crystal screens, the more exact exchange it needs. In our tests against 125 nonmagnetic solids' measured gaps, HSE06 was mostly nearer where PBE0 gave under 5 eV, which averaged 0.5 too wide. PBE0 was nearer above. Beyond 6.5 eV both fell short. The DFT code gives the levels and the moments, and our own scripts find the band edges among them.", "caveats": ["The 4f electrons of Er are held in the core, so these bands lack their levels, some of which may really lie inside a gap.", "Our PAW files hold the 4f electrons of Er in the core, as those of a trivalent ion, so its 4f moments and levels are left out unless a method treats that shell by name."]}, "notes": ["The DFT code calculated the crystal as relaxed in r²SCAN+rVV10, with no atom moved, in r²SCANh, which has 10% exact exchange at every range, with the rest of exchange and correlation from r²SCAN.", "The 4f electrons of Er are held in the core, so these bands lack their levels, some of which may really lie inside a gap."], "structure": {"cell": {"a": 4.092, "b": 15.799, "c": 10.8}, "sites": [["Cs", "4c", 0, 0.2587, 0.25], ["Er", "4a", 0, 0, 0], ["Zn", "4c", 0, 0.5407, 0.25], ["Se", "4c", 0, 0.946, 0.25], ["Se", "8f", 0, 0.3817, 0.5564]], "relaxed_in": "r²SCAN+rVV10", "starting_structure": "a measured one from the Crystallography Open Database"}, "values": {"band_gap_by_r²SCANh_in_eV": 3.16}, "notes_on_the_results": {"notes": ["Band gap (r²SCANh): 3.16 eV, indirect, from Γ to the zone-boundary point k = (0, 1, 0). The least direct gap is 3.24 eV, at Γ. r²SCAN+rVV10's own gap is 2.57 eV, and its least direct gap is 2.63 eV. Here k is in the reciprocal axes of the conventional cell."]}, "run_times": {"this_calculation": ["r²SCANh single point with band energies (12 atoms, 48 k-points, bands at 1 k-point): 2.7 min on 16 vCPUs (Intel Xeon)."]}}